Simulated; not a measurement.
{"material": "amorphous B₆₈C₃₂ at 1.972 g/cm³", "family": "covalent amorphous films", "design": {"base": "B", "second": "C", "second_percent": 32, "third": null, "third_percent": 0, "fourth": null, "fourth_percent": 0, "packing": 72}, "nominal_atomic_percent": {"B": 68.0, "C": 32.0}, "method": "One cell of this glass, which learned potentials quenched from the melt and DFT then relaxed. One cell's values scatter about the glass's. Springs hindered gas molecules from forming while it was hot, and where there is Si they also hinder any O from bonding to C or H. The density is an input. So fast a quench leaves far more dangling bonds than a real film has, and the composition may really crystallise or unmix. VASP then calculated the cells in r²SCAN+rVV10 at one k-point, without spin. A cell counts as relaxed if no force is over 0.15 eV/Å. A learned potential proposes how the ions follow a strain or a field, and directions in which it slides are pinned. That can leave one cell's modulus a fifth too high. The moduli are Voigt's averages, an upper bound. Neighbours are counted within 0.4 Å of the sum of their covalent radii but not across four-membered rings, and their means are over the atoms other than hydrogen. The mean bond length averages each kind of bond's median, and leaves out bonds to hydrogen. The formation energy is from the elements' crystals and molecules, whose runs had their own cutoff and k-meshes, with no correction. The electrons' responses are plain r²SCAN's. The spectrum is of independent electrons on a finer mesh, with the empty bands raised by HSE06's shift. The index is at 633 nm, from ε∞ in a finite field, with that spectrum's dispersion. A defect's absorption can pull a cell's index below √ε∞.", "check_against_measurements": {"summary": "Against measurements on deposited films, at their measured densities, this method's mean error, and its root-mean-square error in a change, were: Young's modulus 15% high and 31% (9 cases, and 4 with no value); index 31% high and 76% (10 cases, and 7 with no value); dielectric constant κ 4% low and 23% (13 cases, and 1 with no value). Over amorphous materials of all sorts, they were 1% high and 2% for 50 bond lengths, and 1% high and 13% for 53 coordination numbers. The index did no better than predicting no change. No formation energy or thermal conductivity was compared.", "properties": {"Young's modulus": {"bar": "missed, with an error in a change of 31%, against a bar of 22% and 143% for predicting no change", "least_change_taken_as_resolved": "37%"}, "dielectric constant κ": {"bar": "missed, with an error in a change of 23%, against a bar of 15% and 40% for predicting no change", "least_change_taken_as_resolved": "27%"}, "mean bond length": {"bar": "missed, with an error in a change of 2.7% among films, against a bar of 2% and 22% for predicting no change", "least_change_taken_as_resolved": "4%"}, "mean coordination number": {"bar": "missed, with an error in a change of 13% (15% among films), against a bar of 10% and 69% for predicting no change", "least_change_taken_as_resolved": "17%"}}, "failed": {"refractive index": "an error in a change of 76%, against a bar of 3.5% and 18% for predicting no change"}}, "atoms_in_the_cell": {"B": 68, "C": 32}, "density_g_per_cm3": 1.972, "youngs_modulus_gpa": 235.748, "mean_coordination": 4.58, "mean_bond_length_angstrom": 1.694, "formation_energy_ev_per_atom": 0.341, "pressure_gpa": -5.54, "bulk_modulus_gpa": 123.377, "shear_modulus_gpa": 99.764, "failures": [], "structure_from_the_learned_potential": {"cubic_cell_side_angstrom": 9.805, "positions_angstrom": {"B": [[7.924, 6.739, 5.713], [7.747, 3.798, 1.077], [6.478, 2.029, 4.234], [7.451, 1.375, 2.455], [9.147, 5.629, 4.877], [6.758, 5.727, 6.558], [9.359, 0.416, 7.256], [9.801, 5.577, 9.479], [9.789, 2.827, 6.294], [3.527, 0.729, 8.338], [5.666, 5.556, 0.803], [8.103, 5.017, 9.56], [5.56, 2.995, 7.544], [6.526, 4.916, 3.687], [4.53, 1.12, 9.746], [7.726, 5.161, 2.27], [8.988, 3.781, 2.449], [9.239, 7.346, 1.484], [1.787, 5.011, 2.191], [5.558, 8.33, 0.082], [4.844, 1.456, 5.687], [8.03, 3.527, 8.732], [3.062, 4.809, 0.921], [7.193, 4.024, 6.38], [9.096, 4.892, 8.071], [2.151, 2.892, 0.023], [2.071, 1.697, 8.452], [0.272, 1.946, 7.697], [4.398, 4.253, 6.018], [5.998, 9.598, 3.929], [5.901, 0.404, 2.074], [7.047, 3.545, 4.71], [3.316, 5.117, 7.371], [1.616, 2.778, 6.704], [3.488, 9.231, 4.846], [5.251, 7.66, 8.126], [1.159, 4.564, 0.528], [5.307, 7.887, 5.26], [8.167, 8.426, 2.704], [0.548, 0.532, 8.722], [6.275, 6.453, 4.996], [8.491, 5.254, 6.521], [3.063, 1.768, 6.829], [0.968, 7.694, 3.539], [9.603, 1.927, 0.956], [0.874, 4.374, 8.547], [6.619, 7.066, 0.902], [8.702, 3.852, 5.462], [3.998, 7.836, 2.741], [6.108, 6.172, 8.071], [2.363, 8.066, 4.678], [0.253, 8.192, 6.429], [6.866, 7.533, 8.893], [9.529, 8.107, 8.668], [3.024, 3.618, 6.513], [3.979, 7.392, 9.427], [4.116, 9.661, 6.964], [7.71, 6.291, 3.887], [2.205, 9.384, 8.512], [4.361, 6.041, 8.364], [3.929, 8.704, 1.019], [1.536, 7.647, 0.212], [6.543, 9.631, 6.394], [8.288, 4.507, 3.852], [0.213, 9.457, 1.507], [5.614, 3.007, 1.774], [5.842, 4.748, 5.375], [4.817, 7.09, 1.247]], "C": [[4.627, 2.573, 0.599], [0.078, 0.521, 0.396], [5.24, 8.58, 6.757], [4.153, 5.848, 0.277], [1.095, 7.531, 5.265], [0.709, 3.926, 2.03], [7.972, 9.364, 7.096], [3.537, 3.367, 0.587], [7.242, 9.637, 2.778], [8.509, 7.943, 6.574], [2.07, 4.336, 7.565], [9.492, 3.274, 8.243], [7.835, 6.851, 2.076], [0.734, 6.308, 4.493], [6.871, 5.981, 9.513], [8.397, 2.439, 1.786], [6.208, 0.814, 5.177], [6.217, 4.502, 1.91], [9.754, 8.437, 2.552], [0.174, 7.125, 0.077], [3.544, 0.675, 5.716], [1.711, 6.147, 3.334], [5.132, 9.749, 0.766], [6.909, 3.255, 7.773], [4.73, 8.683, 3.943], [4.453, 2.694, 6.633], [8.089, 8.204, 8.108], [2.729, 8.395, 9.752], [2.637, 7.268, 3.379], [0.982, 2.929, 1.035], [0.769, 8.995, 7.765], [5.935, 1.833, 2.731]]}}, "structure_relaxed_by_dft": {"cubic_cell_side_angstrom": 9.805, "positions_angstrom": {"B": [[7.886, 6.767, 5.707], [7.797, 3.777, 1.066], [6.504, 2.031, 4.237], [7.445, 1.362, 2.481], [9.1, 5.633, 4.85], [6.741, 5.739, 6.549], [9.341, 0.447, 7.259], [0.008, 5.586, 9.46], [9.773, 2.914, 6.378], [3.498, 0.685, 8.291], [5.652, 5.539, 0.78], [8.144, 5.012, 9.554], [5.624, 2.869, 7.586], [6.487, 4.937, 3.706], [4.575, 1.17, 9.668], [7.736, 5.109, 2.218], [8.966, 3.786, 2.454], [9.252, 7.329, 1.519], [1.709, 5.038, 2.148], [5.565, 8.344, 0.078], [4.857, 1.431, 5.698], [8.097, 3.512, 8.704], [3.11, 4.854, 0.893], [7.17, 4.043, 6.384], [9.11, 4.91, 8.01], [2.197, 2.683, 0.117], [2.07, 1.552, 8.565], [0.292, 1.898, 7.712], [4.525, 4.257, 6.212], [5.929, 9.621, 3.891], [5.891, 0.424, 2.039], [6.994, 3.559, 4.719], [3.398, 5.136, 7.34], [1.624, 2.986, 6.626], [3.439, 9.243, 4.857], [5.274, 7.654, 8.115], [1.054, 4.516, 0.541], [5.285, 7.871, 5.211], [8.122, 8.396, 2.729], [0.527, 0.535, 8.735], [6.246, 6.443, 4.962], [8.45, 5.281, 6.498], [2.875, 1.779, 6.768], [0.947, 7.733, 3.548], [9.596, 1.915, 0.979], [0.879, 4.404, 8.54], [6.646, 7.068, 0.895], [8.662, 3.877, 5.45], [4.003, 7.782, 2.751], [6.131, 6.151, 8.078], [2.324, 8.074, 4.664], [0.242, 8.148, 6.433], [6.873, 7.551, 8.872], [9.522, 8.1, 8.689], [3.171, 3.536, 6.857], [4.002, 7.435, 9.412], [4.123, 9.556, 6.939], [7.691, 6.297, 3.864], [2.214, 9.323, 8.448], [4.352, 6.094, 8.38], [3.967, 8.721, 0.939], [1.548, 7.649, 0.175], [6.56, 9.634, 6.369], [8.228, 4.48, 3.849], [0.125, 9.481, 1.542], [5.62, 3.022, 1.739], [5.843, 4.765, 5.382], [4.803, 7.124, 1.281]], "C": [[4.649, 2.625, 0.525], [0.037, 0.491, 0.407], [5.263, 8.553, 6.745], [4.16, 5.886, 0.268], [1.074, 7.49, 5.273], [0.701, 3.924, 2.046], [7.984, 9.387, 7.072], [3.512, 3.4, 0.547], [7.202, 9.621, 2.78], [8.49, 7.982, 6.551], [2.08, 4.367, 7.538], [9.544, 3.305, 8.15], [7.845, 6.815, 2.084], [0.714, 6.281, 4.474], [6.895, 5.981, 9.494], [8.381, 2.411, 1.8], [6.218, 0.81, 5.153], [6.201, 4.495, 1.882], [9.708, 8.447, 2.589], [0.171, 7.148, 0.112], [3.546, 0.68, 5.791], [1.665, 6.146, 3.31], [5.128, 9.8, 0.724], [6.945, 3.186, 7.806], [4.688, 8.699, 3.936], [4.518, 2.705, 6.589], [8.101, 8.22, 8.105], [2.75, 8.395, 9.723], [2.615, 7.255, 3.39], [0.972, 2.907, 0.997], [0.777, 8.95, 7.777], [5.932, 1.838, 2.703]]}}, "run_times": ["melt and quenches on learned NEPs in LAMMPS, and an anneal on PET-MAD-S 1.6, 6 runs (100 atoms): 4,800 to 5,714 s each on 4 vCPUs (AMD EPYC).", "r²SCAN+rVV10 relaxation in VASP, 6 runs (100 atoms): 348 to 1,234 s each on 16 vCPUs (AMD EPYC, Intel Xeon).", "r²SCAN response to a field in VASP, with no result, 2 runs: 40 to 2,591 s each on 16 vCPUs (AMD EPYC, Intel Xeon).", "r²SCAN+rVV10 elastic constants in VASP, 5 runs (100 atoms): 607 to 1,319 s each on 16 vCPUs (AMD EPYC, Intel Xeon).", "HSE06 levels in VASP, 4 runs (100 atoms): 48 to 75 s each on 16 vCPUs (AMD EPYC, Intel Xeon).", "r²SCAN optical spectrum in VASP, 4 runs (100 atoms): 178 to 527 s each on 16 vCPUs (AMD EPYC, Intel Xeon).", "r²SCAN response to a field in VASP, 2 runs (100 atoms): 944 to 1,888 s each on 16 vCPUs (AMD EPYC).", "a step, with no result, 2 runs: 346 to 5,415 s each on 16 vCPUs (AMD EPYC).", "r²SCAN+rVV10 elastic constants in VASP, with no result: 329 s on 16 vCPUs (AMD EPYC)."]}